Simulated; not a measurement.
{"formula": "YHf2P3", "space_group": "P-3m1", "property": "relaxed structure and formation energy", "method": {"name": "r²SCAN", "program": "dft", "known_error": "On compounds other than oxides and halides in our tests, it missed measured formation enthalpies by 0.06 eV per atom and volumes by 1.6% on average. Its competing phases and elements may have used any of our builds. Put on one zero, their energies agreed within 0.13 meV per atom in nine of ten, but about one magnetic run in fifty ended in another state."}, "notes": ["A learned potential took the relaxation's first steps, and DFT finished it. No distortion of lower symmetry was looked for, except any that an order of spins or orbitals brings, so the crystal may be unstable against one.", "The values with spin–orbit coupling rest on a further run, with no atom moved. All the others leave it out.", "The hull is built from a list of measured and predicted phases of these elements, in the same method. Most of those were relaxed by a learned potential and then loosely by DFT, which in a few left the potential's cell as it was.", "In our tests the cohesive energies of 22 transition metals missed by 0.4 eV per atom on average, and a compound carries its elements' errors in proportion.", "The states at the Fermi level are averaged over about 0.1 eV.", "A label such as P1 counts that element's sites, in the structure's order.", "The formation energy is relative to hcp Y (ferromagnetic in r²SCAN, unlike the real metal; the moments lower that metal by about 40 meV per Y atom), hcp Hf and black P (measured enthalpies usually start from red P or else from white P, which lies higher).", "Our list of phases has no other structure of this formula, so none was compared."], "structure": {"cell": {"a": 3.793, "c": 9.273}, "sites": [["Y", "1a", 0, 0, 0], ["Hf", "2d", "1/3", "2/3", 0.345], ["P", "1b", 0, 0, 0.5], ["P", "2d", "1/3", "2/3", 0.8157]], "relaxed_in": "r²SCAN", "before_relaxation": {"source": "a calculated one from the Open Quantum Materials Database", "space_group": "P-3m1", "cell": {"a": 3.79, "c": 9.295}, "sites": [["Y", "1a", 0, 0, 0], ["Hf", "2d", "1/3", "2/3", 0.3438], ["P", "1b", 0, 0, 0.5], ["P", "2d", "1/3", "2/3", 0.8165]]}}, "values": {"formation_energy_eV_per_atom": -1.55, "energy_above_hull_meV_per_atom": 32, "cohesive_energy_eV_per_atom": 6.05, "band_gap_eV": 0.0, "states_at_fermi_level_per_eV_per_atom": 0.3, "unenhanced_sommerfeld_coefficient_mJ_per_K2_per_mol_of_atoms": 0.71, "density_g_per_cm3": 7.74, "volume_Å3_per_atom": 19.26, "magnetic_order": "none", "formation_energy_with_spin_orbit_eV_per_atom": -1.547, "band_gap_with_spin_orbit_eV": 0.0, "states_at_fermi_level_with_spin_orbit_per_eV_per_atom": 0.3, "dimensions_of_bonding": 3, "is_polar": false, "nearest_neighbours_Å": {"Hf–P": 2.62, "Y–P": 2.78}, "neighbours": {"Y": "6 P at 2.78 Å [YP₆ octahedron, angles 86 to 94°]", "Hf": "6 P (3 at 2.62 and 3 at 2.65 Å) and 9 Hf (3 at 3.61 and 6 at 3.79 Å) [HfP₆ octahedron]", "P1": "6 Hf at 2.62 Å", "P2": "3 Hf at 2.65 Å and 3 Y at 2.78 Å"}, "shortest_distances_of_other_pairs_Å": {"Y–Y": 3.79, "Y–Hf": 3.88}, "lowest_mixture_of_other_formulas": [{"formula": "HfP", "space_group": "P6_3/mmc", "share_of_atoms": 0.667, "formation_energy_eV_per_atom": -1.437, "structure_is_from": "the Materials Project"}, {"formula": "YP", "space_group": "Fm-3m", "share_of_atoms": 0.333, "formation_energy_eV_per_atom": -1.872, "structure_is_from": "the Materials Project"}], "energy_above_that_mixture_meV_per_atom": 32}, "notes_on_the_results": {"notes": ["Through its 6 P, Y shares edges with 6 Y and 6 Hf, and corners with 6 Hf. Through its 6 P, Hf shares edges with 3 Y and 9 Hf, and corners with 3 Y and 3 Hf (Hf–P–Hf 180°).", "No lower state came from starting with parallel spins."]}, "run_times": {"relaxation_and_ground_state": ["The learned potential PET-MAD, first guess at the structure, which DFT may not use (6 atoms): 13 s on 4 vCPUs (AMD EPYC).", "r²SCAN single point, 5 runs (6 atoms): from 6 s (243 k-points, light settings) to 11 s (882 k-points) on 4 vCPUs (AMD EPYC), summing to 43 s.", "r²SCAN relaxation (6 atoms, 400 k-points, 5 steps): 15 s on 4 vCPUs (AMD EPYC).", "r²SCAN single point with band energies (6 atoms, 540 k-points, bands at 235 k-points): 20 s on 4 vCPUs (AMD EPYC).", "r²SCAN single point with density of states (6 atoms, 243 k-points, 1,944-point k-mesh for the density of states): 11 s on 4 vCPUs (AMD EPYC).", "r²SCAN+SOC single point with density of states (6 atoms, 243 k-points, 1,944-point k-mesh for the density of states): 16 s on 16 vCPUs (AMD EPYC).", "Together these used 11 vCPU-minutes."]}}